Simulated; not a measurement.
{"property": "core-level binding energies and their shifts (XPS)", "surface": "hydroxylated monoclinic HfO₂(-111), with 2.3 terminal OH and 2.3 bridging OH per nm²", "species": "What this step leaves on the surface.", "step": "Later ligand exchange, on hydroxylated monoclinic HfO₂(-111), with 2.3 terminal OH and 2.3 bridging OH per nm²: first Hf(MeCp)₂Me(OMe) binds at O–H and loses Me as CH₄; and in this step the grafted group loses OMe as MeOH to another O–H", "equation": "O–H* + O–Hf(MeCp)₂(OMe)* → (O)₂Hf(MeCp)₂* + MeOH", "notation": "A star marks what is bound to the surface. The atoms before a grafted atom count the surface's hydrogens that its ligands have taken, and it may be bonded to more. MeCp is methylcyclopentadienyl, Me is methyl and OMe is methoxo.", "molecules": ["Hf(MeCp)₂Me(OMe), methoxo(methyl)bis(methylcyclopentadienyl)hafnium", "MeOH, methanol"], "structure_from": "r²SCAN+rVV10 in our DFT code relaxed it, after a search with a learned potential. In that functional the step's energy is +1.69 eV, where a negative one is downhill. That doesn't show that the step occurs, and the product may have lower forms.", "series": ["Core levels after a step on several surfaces: first Hf(MeCp)₂Me(OMe) binds at X–H and loses Me as CH₄; and in this step the grafted group loses OMe as MeOH to another X–H, changing the surface"], "slab": "The slab was cut from the bulk crystal, with 3 trilayers, of which the lowest is held. Water was split on it, at places that were sought with the learned potential PET-MAD and ranked in r²SCAN+rVV10. Its back has the same ending, which is held too. Here its cell has 78 O, 37 Hf, 24 H and 12 C in all, on 1.31 nm², which makes 0.76 of the added species per nm². A terminal OH can lean over to bridge two Hf at almost no change of energy, so an adsorbate can move it. On the like face of ZrO₂ every OH is bridging.", "definition": "A binding energy is the energy that takes one electron out of that atom's core shell, with the other electrons relaxed and the nuclei held, as in the main line of an X-ray photoelectron spectrum (XPS). It counts from the clean face's vacuum level, with the substrate's own lines held where they are on the clean face, as spectra are aligned in practice. A measured spectrum counts from the sample's Fermi level, and so lies several eV lower, so it's the distances between the lines here, the substrate's included, that compare with one. A shift is this line less the other, so that a positive one is a higher binding energy. Its initial-state part is the change in the depth of the shell's Kohn–Sham level without a hole, and its final-state part is the rest, which is negative where the hole is better screened. Satellites, multiplets and vibrations are left out.", "method": "Plane-wave PAW DFT in VASP 6.6.1, in r²SCAN, HSE06 and PBEsol, all on that one structure, with a cutoff of 450 eV, real-space projectors, Gaussian smearing of 0.05 eV, the Γ point, and the Coulomb kernel cut off across the vacuum. The PAW files are O, Hf_sv_GW, H and C. Each energy is the difference of two self-consistent total energies, with and without the hole (ΔSCF). The hole is spherical and has no spin, and the rest of the core is frozen. The runs have no spin. The electron leaves the slab. Our own classical correction turns the thin slab, with a hole in every cell, into a thick solid with one hole. It treats the hole as a charge in a layered dielectric (after Komsa and Pasquarello, Phys. Rev. Lett. 110, 095505, 2013), whose permittivity is the slab's own answer to a field in r²SCAN. With a hole the bands' fillings are held, with few or no empty bands, so VASP's warnings of too few bands and of their order are expected. The energy is minimised until a step gains under 3 meV, or for at most 16 steps (twice, if those still gain over 30), in PBEsol from the ground state's orbitals, and then in each other functional from the last one's. That aims at the state which grows out of the ground state, though where the hole pulls an empty level down, electrons can drift into it. Charges are Bader's, from critic2, and count the hole's own. They're only a rough guide to a shift, since a hole makes its atom's basin swell, and the border between two atoms of one element moves easily. So a species' gain of Bader electrons overstates what the hole draws from the slab, most of all where its atom is bonded to the surface. A bond here is a distance within about 0.4 Å of the sum of two covalent radii.", "scale": "The calculation gives only differences, so each functional is made to match one measured line of each element, which no shift depends on: Hf 4f7/2 at 14.2 eV from the Fermi level in hafnium (as given by the X-Ray Data Booklet), with HSE06 made to match r²SCAN on HfCl4 gas instead; C 1s at 290.84 eV in CH4 gas (as given by Wang and Chong, 2025); O 1s at 539.9 eV in H2O gas (as given by Ozaki et al., 2016). ", "known_errors": "Our lab check was on OH, water and small molecules on oxides, half of them on TiO₂. r²SCAN missed 14 measured shifts between two lines of one element in one sample by 0.30 eV on average, or 11% of their mean size (HSE06 by 0.31 eV and PBEsol by 0.29 eV), and by 1.1 at most, and had the right sign in 14 of the 14 of 0.2 eV or more. It missed 4 distances between lines of unlike elements by 0.34 eV on average, or 0.16% (HSE06 by 0.26 eV and PBEsol by 0.53 eV), and by 0.5 at most. That met our own marks. It had no case like this one, with such a species on this sort of substrate, so these values' errors may be larger. A transition metal's own line in a compound is less sure: r²SCAN missed 6 measured shifts of Ti, Cr, Fe and Co between gases by 0.45 eV on average, or 18% (HSE06 by 0.30 eV). The scale of Hf is set in a metallic crystal, and carries over to other materials less well. On such scales r²SCAN's binding energies of gases were off from measurements by -0.1 to +0.1 eV for Sn, -1.2 to -0.3 eV for Ti, -1.1 to -0.3 eV for Cr, +0.3 to +0.4 eV for Fe and +0.2 to +0.9 eV for Co (at most 0.3%), and no other element was tested. A distance between such a line and another element's has that error too, and shifts between like compounds should be surer. On the molecules by which we chose the PAW files, r²SCAN's shifts differed on average from those of all-electron PySCF, whose whole core relaxes, by 0.04 eV for Hf (2%; 3 molecules; 0.25 eV in the final-state part alone), 0.05 eV for C (1%; 10 molecules; 0.03 eV in the final-state part alone) and 0.03 eV for O (2%; 8 molecules; 0.05 eV in the final-state part alone). In tests on a few insulators and semiconductors, a line moved by 0.03 eV on average and 0.16 at most with the holes twice as far apart, at the same coverage (21 holes, in PBEsol); by 0.03 eV on average and 0.10 at most with a thicker slab (9 holes, in PBEsol); by 0.01 eV on average and 0.08 at most with a finer k-mesh (15 holes, in PBEsol); by 0.03 eV on average and 0.13 at most with a cutoff of 600 eV and exact projectors (9 holes, in r²SCAN). Between our thin slabs of one compound, the distance of the substrate's own lines from each other varies by up to about 0.4 eV (0.7 in SrTiO₃). No shift of a surface species from a free molecule was checked against measurements, and such a one also has the error of the face's vacuum level. The lines are for this coverage, and include the field of the species in the other cells. In three PBEsol tests outside metals, a quarter of the coverage moved a line by 0.14 to 0.37 eV, or 14 to 27% of the species' change to the vacuum level. A line also depends on its structure: bonds 0.02 Å shorter moved one molecule's Hf 4f by 0.22 eV.", "doubts_on_the_structure": ["Each line's atom is described by its bonds in the structure that was used."], "substrate": {"about": "Its own lines are of a hole on one atom near the clean slab's middle, which is only 5 Å under its outermost atoms, moved by their initial-state shifts to the mean of that element's atoms there.", "binding_energy_eV": {"Hf 4f7/2": {"r²SCAN": 21.33, "HSE06": 21.31, "PBEsol": 20.97}, "O 1s": {"r²SCAN": 535.2, "HSE06": 535.2, "PBEsol": 535.35}}, "standard_deviation_of_those_atoms'_levels_in_r²SCAN_eV": {"Hf": 0.05, "O": 0.21}, "electronic_permittivity_in_the_slab's_middle_in_r²SCAN": 4.5, "change_of_the_vacuum_level_from_the_clean_face's_in_r²SCAN_eV": -0.76}, "lines": [{"line": "Hf 4f7/2", "atom": "Hf1", "which_is": "Hf in C12H14Hf, bonded to 10 C, and to 2 O of the surface", "atoms_like_it_with_itself": 1, "bond_lengths_ang": {"C": "2.53 to 2.63", "surface O": [1.93, 2.03]}, "height_over_the_clean_face's_outermost_heavy_atom_ang": 1.1, "binding_energy_eV": {"r²SCAN": 21.28, "HSE06": 21.21, "PBEsol": 20.97}, "shifts": [{"from": "the substrate's own line", "eV": {"r²SCAN": -0.04, "HSE06": -0.1, "PBEsol": 0.0}, "initial-state_part_in_r²SCAN_eV": 0.15, "final-state_part_in_r²SCAN_eV": -0.19}, {"from": "free Hf(MeCp)2Me(OMe)'s Hf bonded to O and 11 C", "eV": {"r²SCAN": 0.45, "HSE06": 0.52, "PBEsol": 0.36}, "initial-state_part_in_r²SCAN_eV": 1.39, "final-state_part_in_r²SCAN_eV": -0.94}], "in_r²SCAN": {"bader_charge_without_and_with_the_hole_e": [2.33, 2.29], "species'_gain_of_bader_electrons_with_the_hole": 0.38, "correction_for_the_hole's_images_already_included_eV": 2.76}}, {"line": "C 1s", "atom": "C2", "which_is": "C in C12H14Hf, bonded to H, 2 C and Hf", "atoms_like_it_with_itself": 8, "bond_lengths_ang": {"H": [1.08], "C": [1.41, 1.42], "Hf": [2.53]}, "height_over_the_clean_face's_outermost_heavy_atom_ang": 1.6, "binding_energy_eV": {"r²SCAN": 289.66, "HSE06": 289.76, "PBEsol": 289.68}, "shifts": [{"from": "free Hf(MeCp)2Me(OMe)'s C bonded to H, 2 C and Hf (the mean of 8 such atoms, at 289.80 eV in r²SCAN, which lie from 289.61 to 289.94)", "eV": {"r²SCAN": -0.14, "HSE06": -0.12, "PBEsol": -0.22}, "initial-state_part_in_r²SCAN_eV": 0.8, "final-state_part_in_r²SCAN_eV": -0.94}], "in_r²SCAN": {"bader_charge_without_and_with_the_hole_e": [-0.2, -1.28], "species'_gain_of_bader_electrons_with_the_hole": 0.16, "range_of_the_like_atoms'_initial-state_shifts_from_this_one_eV": [-0.07, 0.26], "correction_for_the_hole's_images_already_included_eV": 2.82}}, {"line": "C 1s", "atom": "C3", "which_is": "C in C12H14Hf, bonded to 3 C and Hf", "atoms_like_it_with_itself": 1, "bond_lengths_ang": {"C": [1.41, 1.41, 1.49], "Hf": [2.62]}, "height_over_the_clean_face's_outermost_heavy_atom_ang": 2.4, "binding_energy_eV": {"r²SCAN": 289.84, "HSE06": 289.94, "PBEsol": 289.9}, "shifts": [{"from": "free Hf(MeCp)2Me(OMe)'s C bonded to 3 C and Hf", "eV": {"r²SCAN": -0.16, "HSE06": -0.15, "PBEsol": -0.22}, "initial-state_part_in_r²SCAN_eV": 0.75, "final-state_part_in_r²SCAN_eV": -0.91}], "in_r²SCAN": {"bader_charge_without_and_with_the_hole_e": [-0.09, -1.24], "species'_gain_of_bader_electrons_with_the_hole": 0.17, "correction_for_the_hole's_images_already_included_eV": 2.86}}, {"line": "C 1s", "atom": "C4", "which_is": "C in C12H14Hf, bonded to 3 C and Hf", "atoms_like_it_with_itself": 1, "bond_lengths_ang": {"C": [1.41, 1.42, 1.49], "Hf": [2.61]}, "height_over_the_clean_face's_outermost_heavy_atom_ang": 1.7, "binding_energy_eV": {"r²SCAN": 290.11, "HSE06": 290.22, "PBEsol": 290.16}, "shifts": [{"from": "free Hf(MeCp)2Me(OMe)'s C bonded to 3 C and Hf", "eV": {"r²SCAN": 0.11, "HSE06": 0.14, "PBEsol": 0.04}, "initial-state_part_in_r²SCAN_eV": 1.14, "final-state_part_in_r²SCAN_eV": -1.03}], "in_r²SCAN": {"bader_charge_without_and_with_the_hole_e": [-0.2, -1.23], "species'_gain_of_bader_electrons_with_the_hole": 0.18, "correction_for_the_hole's_images_already_included_eV": 2.81}}, {"line": "C 1s", "atom": "C5", "which_is": "C in C12H14Hf, bonded to 3 H and C", "atoms_like_it_with_itself": 1, "bond_lengths_ang": {"H": [1.09, 1.09, 1.09], "C": [1.49]}, "height_over_the_clean_face's_outermost_heavy_atom_ang": 2.4, "binding_energy_eV": {"r²SCAN": 290.17, "HSE06": 290.2, "PBEsol": 290.09}, "shifts": [{"from": "free Hf(MeCp)2Me(OMe)'s C bonded to 3 H and C", "eV": {"r²SCAN": -0.33, "HSE06": -0.3, "PBEsol": -0.4}, "initial-state_part_in_r²SCAN_eV": 0.52, "final-state_part_in_r²SCAN_eV": -0.85}], "in_r²SCAN": {"bader_charge_without_and_with_the_hole_e": [0.01, -1.11], "species'_gain_of_bader_electrons_with_the_hole": 0.1, "correction_for_the_hole's_images_already_included_eV": 2.91}}, {"line": "C 1s", "atom": "C6", "which_is": "C in C12H14Hf, bonded to 3 H and C", "atoms_like_it_with_itself": 1, "bond_lengths_ang": {"H": [1.09, 1.09, 1.1], "C": [1.49]}, "height_over_the_clean_face's_outermost_heavy_atom_ang": 1.1, "binding_energy_eV": {"r²SCAN": 290.29, "HSE06": 290.33, "PBEsol": 290.19}, "shifts": [{"from": "free Hf(MeCp)2Me(OMe)'s C bonded to 3 H and C", "eV": {"r²SCAN": -0.21, "HSE06": -0.18, "PBEsol": -0.3}, "initial-state_part_in_r²SCAN_eV": 1.02, "final-state_part_in_r²SCAN_eV": -1.23}], "in_r²SCAN": {"bader_charge_without_and_with_the_hole_e": [0.02, -1.13], "species'_gain_of_bader_electrons_with_the_hole": 0.12, "correction_for_the_hole's_images_already_included_eV": 2.73}}, {"line": "O 1s", "atom": "O7", "which_is": "surface O bonded to 2 Hf, and to Hf of the species", "atoms_like_it_with_itself": 1, "bond_lengths_ang": {"Hf": [2.14, 2.19], "species Hf": [2.03]}, "height_over_the_clean_face's_outermost_heavy_atom_ang": -0.6, "binding_energy_eV": {"r²SCAN": 535.21, "HSE06": 535.19, "PBEsol": 535.34}, "shifts": [{"from": "the substrate's own line", "eV": {"r²SCAN": 0.01, "HSE06": 0.0, "PBEsol": -0.01}, "initial-state_part_in_r²SCAN_eV": 0.04, "final-state_part_in_r²SCAN_eV": -0.03}], "in_r²SCAN": {"bader_charge_without_and_with_the_hole_e": [-1.31, -0.8], "correction_for_the_hole's_images_already_included_eV": 2.59}}, {"line": "O 1s", "atom": "O8", "which_is": "surface O bonded to Hf, and to Hf of the species", "atoms_like_it_with_itself": 1, "bond_lengths_ang": {"Hf": [2.01], "species Hf": [1.93]}, "height_over_the_clean_face's_outermost_heavy_atom_ang": 0.1, "binding_energy_eV": {"r²SCAN": 534.55, "HSE06": 534.48, "PBEsol": 534.7}, "shifts": [{"from": "the substrate's own line", "eV": {"r²SCAN": -0.66, "HSE06": -0.71, "PBEsol": -0.65}, "initial-state_part_in_r²SCAN_eV": -0.6, "final-state_part_in_r²SCAN_eV": -0.06}], "in_r²SCAN": {"bader_charge_without_and_with_the_hole_e": [-1.22, -0.75], "correction_for_the_hole's_images_already_included_eV": 2.65}}], "agreement_of_the_functionals": {"shifts_whose_sign_they_agree_on": 6, "shifts_whose_sign_they_disagree_on": 0, "other_shifts_within_0.1_eV_of_zero_in_one_or_more": 3, "their_mean_span": "0.09 eV, or 39% of the shifts' mean size"}, "clean_face's_top_atoms'_binding_energies_in_r²SCAN_eV": ["O bonded to H and Hf, 0.0 Å deep: 535.96", "Hf bonded to 7 O, 1.9 Å deep: 21.28", "Hf bonded to 7 O, 2.2 Å deep: 21.59", "O bonded to H and 2 Hf, 0.6 Å deep: 536.22", "O bonded to 3 Hf, 1.3 Å deep: 534.75", "O bonded to 3 Hf, 1.2 Å deep: 535.15", "Hf bonded to 6 O, 1.9 Å deep: 21.52", "O bonded to 4 Hf, 2.8 Å deep: 535.51", "O bonded to 3 Hf, 2.0 Å deep: 534.75", "O bonded to 3 Hf, 1.7 Å deep: 535.11", "O bonded to 3 Hf, 3.2 Å deep: 535.19"], "structure": {"about": "In Å, with z along the outward normal. The atoms with lines are numbered, and the rest of the species and the slab's nearest atoms follow.", "cell_ang": [[11.87, 0.0, 0.0], [-4.945, 11.033, 0.0], [0.0, 0.0, 25.0]], "atoms": ["Hf1 0.00 0.00 0.00", "C2 1.73 -1.77 0.51", "C3 2.28 0.34 1.25", "C4 -1.98 1.60 0.60", "C5 2.89 1.70 1.31", "C6 -2.02 2.98 0.04", "O7 -0.57 -1.00 -1.68", "O8 0.61 1.54 -0.98", "C 1.40 -0.25 2.18", "C 2.47 -0.61 0.22", "C 1.06 -1.55 1.73", "H 1.04 0.22 3.08", "H 2.59 2.28 0.43", "H 3.98 1.63 1.31", "H 2.58 2.24 2.21", "H 3.19 -0.46 -0.57", "H 1.68 -2.67 -0.09", "H 0.41 -2.26 2.22", "C -1.30 1.24 1.78", "C -2.60 0.42 0.11", "C -2.33 -0.64 1.02", "C -1.56 -0.13 2.06", "H -0.73 1.92 2.40", "H -1.20 3.14 -0.68", "H -1.86 3.73 0.82", "H -2.99 3.18 -0.42", "H -3.38 0.42 -0.63", "H -2.68 -1.66 0.91", "H -1.21 -0.68 2.91", "Hf 0.90 1.91 -2.94", "O 8.42 1.68 -2.33", "Hf 0.37 -2.01 -3.31", "Hf -2.32 -0.23 -2.74", "H 7.70 5.02 -0.57", "O 2.20 -2.06 -2.33", "O 11.69 3.77 -2.84", "Hf 3.41 -0.48 -3.04", "Hf 9.67 3.21 -3.03", "O -1.37 -1.15 -4.22", "O -1.10 1.38 -3.07", "H -4.86 -2.38 -0.56", "O 2.99 1.55 -2.44", "O 6.89 5.03 -1.09", "O -0.85 -3.60 -2.81", "O 2.31 -5.79 -2.43", "H 6.12 3.44 -1.34", "O 1.34 -0.02 -3.72", "O -3.29 -2.14 -2.38", "O 5.43 0.08 -2.84", "O -4.13 -0.19 -3.89", "O 4.53 -2.30 -3.10", "Hf 3.26 -3.90 -2.83", "Hf 6.64 1.67 -3.35"]}, "run_times": ["the ground state of a slab in VASP, in PBEsol and then r²SCAN and then HSE06, with its answer to a field (151 atoms): 4,425 s on 16 vCPUs (Intel Xeon).", "a core hole of a slab in VASP, in PBEsol and then r²SCAN and then HSE06, 8 runs (151 atoms): 1,760 to 3,226 s each on 16 vCPUs (AMD EPYC, Intel Xeon)."]}